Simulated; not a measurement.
{"formula": "Ba2Ag3In2", "space_group": "Cmcm", "property": "plasma frequency and Fermi velocity", "method": {"name": "r²SCAN", "program": "The DFT code and BoltzTraP2 26.3.1", "known_error": "In our tests on 28 metals, its plasma frequencies missed the measured ones by 13% in the median and were mostly too high, most of all in the magnets Fe and FeSn, at 1.7 and 2.6 times the measured."}, "notes": ["BoltzTraP2 interpolated the bands from 1701 irreducible k-points. The sums over the Fermi surface are at 300 K, without spin–orbit coupling. The plasma frequency is Drude's, unscreened. All electrons are taken to have one mean free path λ, which isn't calculated. Correlations that make electrons heavier are left out."], "values": {"plasma_frequency_eV": 3.19, "rms_fermi_velocity_1e5_m_per_s": 4.78, "resistivity_times_mean_free_path_1e-16_ohm_m2": 25.1, "lowest_plasma_frequency_eV": 2.85, "highest_plasma_frequency_eV": 3.53, "resistivity_times_mean_free_path_along_best_axis_1e-16_ohm_m2": 22.5, "resistivity_times_mean_free_path_along_worst_axis_1e-16_ohm_m2": 28.5}, "structure": {"cell": {"a": 4.732, "b": 21.049, "c": 8.118}, "sites": [["Ba", "4c", 0, 0.0616, 0.25], ["Ba", "4c", 0, 0.85, 0.25], ["Ag", "4c", 0, 0.2273, 0.25], ["Ag", "8f", 0, 0.4412, 0.0722], ["In", "8f", 0, 0.3065, 0.5589]], "relaxed_in": "r²SCAN", "starting_structure": "a calculated one from the Alexandria database"}, "ground_state": {"method": "r²SCAN", "program": "dft", "energy_above_hull_meV_per_atom": 47, "magnetic_order": "none"}, "notes_on_the_results": {"notes": ["The plasma frequency is 3.53 eV along c, 3.16 along a and 2.85 along b, with a root mean square of 3.19. On their own k-mesh, these sums have 0.49 states per eV and atom at the Fermi level.", "The resistivity times λ is 22.5 × 10⁻¹⁶ Ω m² along c, 25.0 along a and 28.5 along b, with a harmonic mean of 25.1."]}, "run_times": {"this_property": ["r²SCAN single point with band energies, 10 runs (14 atoms, 135 k-points): from 15 s (bands at 42 k-points) to 61 s (bands at 851 k-points) on 16 vCPUs (AMD EPYC), summing to 6.4 min.", "BoltzTraP2, band interpolation and Boltzmann transport, 5 runs (14 atoms, 9 bands): from 2 s (42 irreducible k-points) to 16 s (1,701 irreducible k-points) on 4 vCPUs (AMD EPYC), summing to 29 s.", "Together these used 1.7 vCPU-hours."]}}